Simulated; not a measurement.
{"formula": "KCe(SO4)2·H2O", "space_group": "P2_1/c", "property": "band gap", "method": {"name": "HSE06, without phonons or spin–orbit coupling", "program": "dft", "known_error": "We have no test on such magnets, and in our tests on 44 magnetic insulators of 3d metals HSE06 missed the measured gap by 0.7 eV on average."}, "notes": ["Coordinates of k are in the reciprocal axes of the conventional cell.", "The remaining notes are on the crystal's structure and ground state.", "r²SCAN+U can choose the wrong magnetic order, or give one to a crystal that really has none."], "caution": "The crystal's structure or ground state is in some doubt; see the notes after the results.", "structure": {"cell": {"a": 10.151, "b": 8.525, "c": 10.329, "beta": 118.29}, "sites": [["K", "4e", 0.2153, 0.183, 0.1916], ["Ce", "4e", 0.2654, 0.6625, 0.0387], ["H", "4e", 0.2701, 0.5129, 0.4219], ["H", "4e", 0.3975, 0.0125, 0.0826], ["S", "4e", 0.0444, 0.6318, 0.1766], ["S", "4e", 0.4827, 0.689, 0.8939], ["O", "4e", 0.0447, 0.7458, 0.068], ["O", "4e", 0.064, 0.7117, 0.3108], ["O", "4e", 0.0998, 0.0483, 0.3869], ["O", "4e", 0.172, 0.5227, 0.2115], ["O", "4e", 0.3003, 0.5373, 0.5246], ["O", "4e", 0.3326, 0.6142, 0.83], ["O", "4e", 0.4049, 0.0833, 0.6103], ["O", "4e", 0.4724, 0.6709, 0.3037], ["O", "4e", 0.4765, 0.2354, 0.454]], "relaxed_in": "r²SCAN+U (U = 1 eV on Ce)", "starting_structure": "a measured one from the Crystallography Open Database"}, "values": {"band_gap_eV": 4.79, "gap_type": "direct", "valence_top_at": "Γ", "conduction_bottom_at": "Γ", "least_direct_gap_eV": 4.79, "sizes_of_the_largest_moments_within_atomic_spheres_μB": {"Ce": 0.95}}, "ground_state": {"method": "r²SCAN+U", "program": "dft", "energy_above_hull_meV_per_atom": 3, "band_gap_eV": 2.02, "magnetic_order": "ferromagnetic", "kind_of_order_is_decided_in_this_method": false}, "notes_on_the_results": {"notes": ["Both edges belong to the majority spin.", "The conduction bands are as low at the zone-boundary point k = (0.5, 0, 0), to within 0.01 eV.", "The remaining notes are on the crystal's structure and ground state.", "The magnetic order is undecided, since the lowest states are too close to rank with confidence."]}, "run_times": {"this_property": ["HSE06 single point with band energies (60 atoms, 8 k-points, bands at 4 k-points, spin-polarised): 26 min on 32 vCPUs (AMD EPYC)."]}}